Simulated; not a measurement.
{"material": "A free film of polar orthorhombic (Pca2₁) ZrO2 with (001) faces, 6 layers of cations thick, in a 1×2 cell, at its crystal's own lattice, with 3 × (F⁻ added on the polarisation's positive face and O replaced by F on its negative one) in the cell", "series": ["A free film of polar orthorhombic (Pca2₁) ZrO2 with (001) faces, 6 layers of cations thick, in a 1×2 cell, at its crystal's own lattice. What changes is what cancels the polarisation's bound charge.", "A free film of a compound in the phase polar orthorhombic (Pca2₁) with (001) faces, 6 layers of cations thick, in a 1×2 cell, at its crystal's own lattice, with 3 × (F⁻ added on the polarisation's positive face and O replaced by F on its negative one) in the cell. What changes is the compound.", "A free film of polar orthorhombic (Pca2₁) ZrO2 with (001) faces, 6 layers of cations thick, in a 1×2 cell, at its crystal's own lattice, with n × (F⁻ added on the polarisation's positive face and O replaced by F on its negative one) in the cell. What changes is the number n."], "method": "Plane-wave PAW DFT in VASP 6.6.1, with static nuclei and a 600 eV cutoff, on a neutral periodic film of Zr24O45F6 with 14 Å of vacuum and a dipole correction. It was cut from the crystal's r²SCAN+rVV10 structure (indexed on a cell of 5.273, 5.062 and 5.085 Å at 90.0°, 90.0° and 90.0°), with a face of 5.062 × 10.546 Å at 90.0°. Energies are on a 2×1 k-mesh that is shifted off Γ. Levels are on a 2×1 one with Γ, which can miss a band's edge, and so are HSE06's energies, as differences from r²SCAN+rVV10's. One-shot HSE06 is HSE06's energy and levels on r²SCAN+rVV10's orbitals, without self-consistency. There is no vibrational energy, substrate or electrode. The learned potential PET-MAD, with an electrostatic term of ours, relaxed 948 arrangements of a face on 1 cut of the crystal, with the inside held, and then 48 whole films. It also relaxed 3 starts made from the forms that like films take at another thickness or strain, in a smaller cell or in a like compound. With steps from PET-MAD, r²SCAN+rVV10 relaxed 7 structures, and this is the lowest that keeps the phase. The others ended +0.03, +0.03, -0.13, +0.14, +0.18 and +0.19 eV from it. No larger cell was searched, and no other phase unless this film or a like one fell into it. Its cations were cut only as they can be in the face's smallest cell. Every atom was free, with no symmetry. The other functionals' values are single points on that structure and on its crystal's. By our own marks, a film keeps its phase if at most a twentieth of its middle layers' bonds break, as few are new, and as vectors they lie within 0.35 Å of the crystal's on average. A bond that moves by over 1.2 Å counts as broken.", "known_errors": ["We have no measured energy for this sort of ending.", "The crystals' ionisation energies in HSE06, one-shot or self-consistent, against 9 from photoemission on oxides and GaN: 7% off on average (our mark is 10%), and 3 are too large in size; the changes between them are 71% off (mark 50%), and 24 of 27 go the right way. This missed our marks.", "A search with twice the effort, from another seed, found a lower form, by over 0.02 J/m², in 3 of 34 films with an ending or moved ions that keep their phase. The largest gain was 0.09 J/m², or 8% of their mean surface energy.", "The records give the forms so found, but a film with no such start may have missed as much.", "In PBEsol, Quantum ESPRESSO's energies for each area differ from VASP's by 1.1% on average, in 82 of our bare films.", "On average over the 319 of our bare ZrO2 films that had both, one-shot HSE06 differs from self-consistent HSE06 by 0.2% in the energy for each area, +0.05 eV (+0.6%) in the ionisation energy and +0.12 eV (+2.4%) in the gap."], "doubts": ["Some of these results are doubtful; see the notes after them."], "thickness_at_the_crystal's_density_nm": 1.53, "r²SCAN+rVV10_phase": "Of the 84 bonds that its middle has as cut, it has broken 3, and it has made 3 new. As vectors they lie 0.29 Å from the crystal's. The coordination there is 6.7. So it keeps its phase. It is only metastable, as another film that was found lies 0.13 eV a cell (6 meV per cation) lower in r²SCAN+rVV10, at the same lattice. Of the 84 bonds that that one's middle has as cut, it has broken 5, and it has made 3 new. As vectors they lie 0.31 Å from the crystal's. The coordination there is 6.7. So it has left its phase, as it was cut. Of the compound's crystals that we calculated, each turned and strained to fit, the nearest to its middle is polar orthorhombic (Pca2₁), with the atoms a root-mean-square 0.31 Å off, and the next is monoclinic (P2₁/c), at 0.36 Å. That is no close fit.", "energies": {"about": "The film's energy over that of its crystal and the gases, for the area of its two faces, so it's their mean. The cell takes up 6 HF and gives off 3 H2O, as free molecules at 0 K.", "excess_energy_J_per_m2": {"r²SCAN+rVV10": 0.609, "r²SCAN": 0.402, "PBEsol": 0.432, "LDA": 0.553, "one-shot HSE06": 0.379, "HSE06": 0.378, "spread_as_percent_of_the_main_value": 38}, "the_compound's_usual_phase": "monoclinic (P2₁/c)", "the_film's_energy_over_that_phase's_crystal_and_the_gases_meV_per_cation": {"r²SCAN+rVV10": 203.8, "r²SCAN": 161.6, "PBEsol": 172.2, "LDA": 193.7, "one-shot HSE06": 167.7, "HSE06": 167.6}, "its_own_crystal's_part_of_that_meV_per_cation": {"r²SCAN+rVV10": 34.8, "r²SCAN": 50.0, "PBEsol": 52.3, "LDA": 40.1, "one-shot HSE06": 62.4, "HSE06": 62.7}, "energy_of_the_change_from_the_bare_film_eV": {"for": "each pair of charges", "r²SCAN+rVV10": -2.473, "r²SCAN": -2.275, "PBEsol": -2.092, "LDA": -2.541, "one-shot HSE06": -1.993, "HSE06": -1.995, "methods_agree_on_the_sign": "yes"}}, "r²SCAN+rVV10_stress": {"about": "The film's stress beyond its crystal's, as the mean of its two faces. It's positive where a face would shrink, and x is along the cell's first axis.", "excess_stress_N_per_m": {"xx": 1.96, "yy": 0.84, "xy": 1.56}}, "r²SCAN+rVV10_polarisation": {"the_crystal's_bound_charge_by_formal_charges": "1.82 e on each face of the cell (55 μC/cm²), positive on the bottom", "opposite_charge_of_the_moved_ions_e": 3}, "levels_eV": {"the_top's_vacuum_over_the_bottom's": {"r²SCAN+rVV10": 0.31, "r²SCAN": 0.31, "PBEsol": 0.3, "LDA": 0.31, "HSE06": 0.27}, "about_the_edges": "Against the vacuum beside each face. The film's own edges are its last filled and first empty levels, wherever in the film they lie. The crystal's edges are those of the bulk, placed by the mean potential at the middle layers' cations, so they leave out surface states and confinement.", "the_film's_own_edges": {"r²SCAN+rVV10": {"top": {"ionisation_energy": 7.57, "electron_affinity": 3.47}, "bottom": {"ionisation_energy": 7.27, "electron_affinity": 3.17}, "gap": 4.1}, "one-shot HSE06": {"top": {"ionisation_energy": 8.35, "electron_affinity": 3.01}, "bottom": {"ionisation_energy": 8.04, "electron_affinity": 2.7}, "gap": 5.34}, "HSE06": {"top": {"ionisation_energy": 8.33, "electron_affinity": 3.08}, "bottom": {"ionisation_energy": 8.06, "electron_affinity": 2.81}, "gap": 5.25}}, "the_crystal's_edges": {"r²SCAN+rVV10": {"top": {"ionisation_energy": 7.83, "electron_affinity": 3.44}, "bottom": {"ionisation_energy": 7.52, "electron_affinity": 3.14}, "gap": 4.38}, "one-shot HSE06": {"top": {"ionisation_energy": 8.57, "electron_affinity": 2.96}, "bottom": {"ionisation_energy": 8.27, "electron_affinity": 2.66}, "gap": 5.61}, "HSE06": {"top": {"ionisation_energy": 8.57, "electron_affinity": 3.06}, "bottom": {"ionisation_energy": 8.29, "electron_affinity": 2.79}, "gap": 5.5}}}, "r²SCAN+rVV10_structure": {"about": "Coordinations are Hoppe's effective ones, with their weighted bond lengths. An anion's charge is Bader's, with its hydrogens'. A face's anions are those down to 1.2 Å under its outer layer of cations.", "space_group_within_0.05_A": "P1", "its_cut_leaves_two_like_faces": false, "the_crystal": {"coordination": 6.8, "bond_A": 2.148, "bader_charge_e": 2.68, "anions": ["8 O on 3 cations at 2.12 Å, -1.33 e", "8 O on 4 cations at 2.19 Å, -1.35 e"]}, "layers_of_cations_from_the_top": {"coordination": [5.7, 6.6, 6.7, 6.7, 6.7, 5.8], "bond_A": [2.094, 2.146, 2.148, 2.148, 2.15, 2.088], "bader_charge_e": [2.67, 2.68, 2.67, 2.68, 2.68, 2.67]}, "spacings_between_them_A": [2.553, 2.555, 2.545, 2.546, 2.537], "their_changes_from_the_crystal's_percent": [0.4, 0.5, 0.1, 0.1, -0.2], "each_face's_anions_and_any_foreign_ones_inside": {"top": ["3 F on 2 cations at 2.17 Å, -0.76 e", "2 O on 2 cations at 1.98 Å, -1.23 e", "3 O on 3 cations at 2.16 Å, -1.33 e"], "bottom": ["3 F on 2 cations at 2.18 Å, -0.77 e", "3 O on 2 cations at 1.98 Å, -1.25 e", "1 O on 3 cations at 2.08 Å, -1.30 e", "2 O on 4 cations at 2.22 Å, -1.36 e"]}, "cell_A": [[5.062, 0.0, 0.0], [0.0, 10.546, 0.0], [0.0, 0.0, 29.4]], "fractional_positions": {"F": "0.5537 0.6477 0.7619; 0.5579 0.1304 0.7619; 0.6492 0.8919 0.7564; 0.9467 0.3146 0.2696; 0.3754 0.6415 0.2464; 0.4056 0.3800 0.2381", "O": "0.6078 0.3960 0.7591; 0.0338 0.1859 0.7276; 0.1659 0.9317 0.7054; 0.0178 0.6833 0.7009; 0.1469 0.4335 0.6998; 0.5301 0.1331 0.6764; 0.5323 0.6220 0.6756; 0.6069 0.8694 0.6727; 0.6244 0.3739 0.6716; 0.9665 0.0672 0.6407; 0.1306 0.3173 0.6166; 0.1318 0.8188 0.6136; 0.9692 0.5667 0.6095; 0.4776 0.1224 0.5894; 0.4957 0.6339 0.5892; 0.5634 0.3852 0.5865; 0.5983 0.8812 0.5860; 0.9185 0.1889 0.5530; 0.0990 0.9386 0.5316; 0.0912 0.4372 0.5265; 0.9375 0.6893 0.5228; 0.4396 0.1316 0.5027; 0.4623 0.6219 0.5021; 0.5576 0.3739 0.4995; 0.5302 0.8693 0.4989; 0.8814 0.0640 0.4675; 0.0639 0.3147 0.4465; 0.0562 0.8184 0.4395; 0.8975 0.5626 0.4363; 0.4007 0.1217 0.4165; 0.4222 0.6330 0.4154; 0.4935 0.3854 0.4125; 0.5171 0.8813 0.4107; 0.8406 0.1889 0.3836; 0.0181 0.9412 0.3590; 0.8473 0.6989 0.3552; 0.0174 0.4306 0.3530; 0.3496 0.1348 0.3303; 0.3738 0.6194 0.3301; 0.4667 0.3687 0.3244; 0.4496 0.8731 0.3200; 0.8067 0.0846 0.2980; 0.8373 0.5569 0.2819; 0.9535 0.8367 0.2640; 0.3440 0.0994 0.2441", "Zr": "0.3868 0.2749 0.7228; 0.3634 0.7670 0.7175; 0.7899 0.5091 0.7170; 0.8271 0.0337 0.7147; 0.3286 0.9848 0.6359; 0.3077 0.4877 0.6344; 0.7835 0.7359 0.6298; 0.7738 0.2338 0.6246; 0.2849 0.2717 0.5480; 0.2843 0.7667 0.5470; 0.7432 0.5205 0.5434; 0.7354 0.0185 0.5387; 0.2461 0.9837 0.4618; 0.2475 0.4891 0.4606; 0.7096 0.7328 0.4552; 0.6982 0.2344 0.4532; 0.2043 0.2700 0.3773; 0.2158 0.7711 0.3734; 0.6748 0.5180 0.3684; 0.6553 0.0232 0.3653; 0.1445 0.9907 0.2879; 0.6763 0.7272 0.2875; 0.1932 0.4866 0.2870; 0.5648 0.2238 0.2770"}}, "notes_on_the_results": {"doubts": ["By formal charges, the crystal's polarisation and any moved ions leave over 11 μC/cm² on each face. So its energy and stress include those of the field and the changed polarisation throughout it, and aren't its faces' own.", "It seems to have split into two opposed polar domains, so no shift is given.", "No barrier towards the lower film was calculated, so this one may only rest on a shoulder on the way there.", "The bare film leaves this phase, so the energy of the change from it includes that, and is only rough. "]}, "run_times": ["a crystal's r²SCAN+rVV10 relaxation in VASP, with steps from PET-MAD, 10 runs (12 to 24 atoms): 274 to 1,537 s each on 16 vCPUs (AMD EPYC, Intel Xeon).", "a search of the faces with the learned potential PET-MAD, 5 runs (36 to 75 atoms): 276 to 636 s each on 16 vCPUs (AMD EPYC, Intel Xeon).", "a film's r²SCAN+rVV10 relaxation in VASP, with steps from PET-MAD, 19 runs (36 to 75 atoms): 654 to 2,523 s each on 16 vCPUs (AMD EPYC, Intel Xeon).", "relaxations with the learned potential PET-MAD, 3 runs (36 to 75 atoms): 54 to 82 s each on 8 vCPUs (AMD EPYC).", "a film's single points in VASP, in r²SCAN+rVV10, r²SCAN, PBEsol and the LDA, with Bader's charges by critic2, 2 runs (36 to 75 atoms): 558 to 1,837 s each on 16 vCPUs (AMD EPYC).", "a film's one-shot HSE06 single point in VASP, after one in r²SCAN+rVV10, 2 runs (36 to 75 atoms): 393 to 1,340 s each on 16 vCPUs (AMD EPYC, Intel Xeon).", "a film's HSE06 single point in VASP, after one in r²SCAN+rVV10, 2 runs (36 to 75 atoms): 1,813 to 5,458 s each on 32 vCPUs (AMD EPYC, Intel Xeon).", "a crystal's single points in VASP, in r²SCAN+rVV10, r²SCAN, PBEsol and the LDA, with Bader's charges by critic2, 2 runs (12 to 24 atoms): 222 to 511 s each on 8 vCPUs (AMD EPYC).", "a crystal's one-shot HSE06 single point in VASP, after one in r²SCAN+rVV10 (24 atoms): 177 s on 16 vCPUs (AMD EPYC).", "a crystal's HSE06 single point in VASP, after one in r²SCAN+rVV10, 3 runs (12 to 24 atoms): 675 to 1,197 s each on 32 vCPUs (AMD EPYC, Intel Xeon).", "a crystal's single points in VASP, in r²SCAN+rVV10, r²SCAN, PBEsol and the LDA, with Bader's charges by critic2, 2 runs (12 atoms): 179 to 240 s each on 16 vCPUs (AMD EPYC).", "a crystal's one-shot HSE06 single point in VASP, after one in r²SCAN+rVV10, 3 runs (12 atoms): 152 to 197 s each on 8 vCPUs (AMD EPYC).", "a crystal's HSE06 single point in VASP, after one in r²SCAN+rVV10 (12 atoms): 718 s on 16 vCPUs (AMD EPYC).", "a crystal's r²SCAN+rVV10 relaxation in VASP, with steps from PET-MAD, 2 runs (12 atoms): 330 to 446 s each on 8 vCPUs (Intel Xeon).", "a molecule's r²SCAN+rVV10 relaxation in VASP, and its single points in the other functionals, 2 runs (2 to 3 atoms): 457 to 496 s each on 16 vCPUs (AMD EPYC)."]}